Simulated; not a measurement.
{"formula": "Tl3SbS3", "space_group": "R3m", "property": "point defect", "of": {"defect": "As on S's site"}, "method": {"name": "HSE06 supercell at one k-point, with the atoms held where r²SCAN+rVV10 left them after a search in PBEsol, and corrected for its size", "program": "VASP 6.6.1, with our DFT code for the band gap and the permittivities, and pydefect 0.10.1 for the correction"}, "notes": ["Charges from +3 to −3 were calculated, in a supercell of 56 atoms whose images lie 12.1 Å apart. There, at one mean-value k-point, away from Γ, VASP relaxed 22 defect structures with PBEsol, and then, with r²SCAN+rVV10, the best at each charge that the defect held. A relaxation stops, often at its first step in the second functional, once it is predicted to gain under 4 meV more in the first or 8 meV in the second, and that gain is counted. One that runs out of steps may have up to 50 meV left. The size correction (after Kumagai and Oba) uses a static permittivity of 18 to 24 by axis.", "Only the nearest neighbours are listed, so longer bonds may be left out.", "The remaining notes are on the crystal's structure and ground state.", "The gap in r²SCAN+rVV10 is typically 20 to 30% too narrow, by our tests.", "With spin–orbit coupling a gap in r²SCAN+rVV10 is usually too narrow, so it needn't be nearer the real one than the gap without."], "structure": {"cell": {"a": 9.525, "c": 7.39}, "sites": [["Tl", "9b", 0.128, 0.872, 0], ["Sb", "3a", 0, 0, 0.5694], ["S", "9b", 0.13, 0.87, 0.411]], "relaxed_in": "r²SCAN+rVV10", "starting_structure": "a calculated one from the Materials Project"}, "values": {"host_band_gap_eV": 1.93, "stable_charges": [2, 1, -1], "transition_levels": [{"charges": "+2/+1", "above_valence_band_eV": 0.3, "below_conduction_band_eV": 1.63}, {"charges": "+1/-1", "above_valence_band_eV": 0.88, "below_conduction_band_eV": 1.05}]}, "ground_state": {"method": "r²SCAN+rVV10", "program": "our DFT code", "energy_above_hull_meV_per_atom": 0, "magnetic_order": "none"}, "notes_on_the_results": {"notes": ["VASP then ran HSE06 on six of the defect's structures and on the perfect cell, with the atoms held. Those are the states that were stable in r²SCAN or might become so, and the hybrid hasn't tested any other charge. The valence-band top is the perfect cell's highest level, moved by r²SCAN's step from its k-point to the true top, and the gap of 1.9 eV is HSE06's by our DFT code. These values leave out spin–orbit coupling, which narrows the ground state's gap by 0.32 eV.", "As the Fermi level rises through the gap, the defect's charge goes from +2 to +1, then −1. (+2/+1) lies 0.30 eV above the valence-band top and 1.63 eV below the conduction-band bottom. (+1/−1) lies 0.88 eV above the valence-band top and 1.05 eV below the conduction-band bottom. It takes more than one electron at once (negative U), and there the charge 0 lies 0.12 eV higher.", "Counting from the valence-band top, the study from r²SCAN+rVV10's energies, in the same gap, has (+2/+1) at 0.29 eV; (+1/−1) at 0.78 eV.", "At a charge of −1, it has 1 Sb at 2.57 Å and 3 Tl at 2.99 to 3.01 Å, where S had 1 Sb at 2.44 Å and 3 Tl at 3.03 Å. At a charge of +1, it has 1 S at 2.35 Å and 1 Sb at 2.61 Å, where S had 1 Sb at 2.44 Å, and lies 0.8 Å off the site, and one S atom has moved 0.9 Å towards the defect's site. At a charge of +2, with one unpaired electron and 52% of the atoms' spin on one As, it has 1 S at 2.26 Å and 1 Sb at 2.64 Å, where S had 1 Sb at 2.44 Å, and lies 0.7 Å off the site, and one S atom has moved 0.9 Å towards the defect's site."], "on_the_method": {"known_error": "Only two deep acceptors' levels were checked, which were 0.06 and 0.13 eV deeper than measured."}}, "run_times": {"this_property": ["Our DFT code, r²SCAN single point, 2 runs (7 atoms): 7 s (54 k-points) and 9 s (6×6×6 k-mesh) on 4 vCPUs (AMD EPYC).", "Our DFT code, r²SCAN single point with band energies, 3 runs (7 atoms, 54 k-points): from 7 s (bands at 12 k-points) to 13 s (bands at 62 k-points) on 4 vCPUs (AMD EPYC), summing to 32 s.", "Our DFT code, HSE06 single point with band energies (7 atoms, 54 k-points, bands at 2 k-points): 30 s on 16 vCPUs (AMD EPYC).", "Our DFT code, r²SCAN single point with band energies (7 atoms, 100 k-points, bands at 4 k-points): 7 s on 4 vCPUs (AMD EPYC).", "Our DFT code, r²SCAN DFPT Γ-point phonons, permittivity and Born charges with their ground state (7 atoms, 100 k-points, further k-points of its own for the field's response): 26 s on 16 vCPUs (AMD EPYC).", "pydefect, finite-size charge corrections, 33 runs: 2 to 3 s each on 4 vCPUs (AMD EPYC), summing to 70 s.", "Its runs, timed or not, include those on the perfect crystal, and the semilocal search for the defect's structures."]}}